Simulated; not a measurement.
{"formula": "Ti5Nb2Co2Pd", "space_group": "P4/mbm", "property": "relaxed structure and formation energy", "method": {"name": "r²SCAN", "program": "dft", "known_error": "On alloys and other crystals with few anions or none in our tests, it missed measured formation enthalpies by 0.05 eV per atom and volumes by 1.5% on average. Its competing phases and elements may have used any of our builds. Put on one zero, their energies agreed within 0.13 meV per atom in nine of ten, but about one magnetic run in fifty ended in another state."}, "notes": ["A learned potential took the relaxation's first steps, and DFT finished it. No distortion of lower symmetry was looked for, except any that an order of spins or orbitals brings, so the crystal may be unstable against one.", "The hull is built from a list of measured and predicted phases of these elements, in the same method. Most of those were relaxed by a learned potential and then loosely by DFT, which in a few left the potential's cell as it was.", "In our tests the cohesive energies of 22 transition metals missed by 0.4 eV per atom on average, and a compound carries its elements' errors in proportion.", "The states at the Fermi level are averaged over about 0.1 eV.", "A label such as Ti1 counts that element's sites, in the structure's order.", "Our list of phases has no other structure of this formula, so none was compared.", "r²SCAN puts the magnetic metals Cr, Fe and Co too low in energy beside many of their compounds, so one that has been made can seem unstable, most of all where that element is among its competing phases. In our tests, the formation energies of CoSb, Co₂P, Zr₂Co, HfCo₂, FeGe, FeSi and Cr₃Si lay about 0.1 to 0.2 eV per atom above measured ones, but those of Pt's alloys with Cr or Fe (CrPt₃, FePt, FePt₃ and Fe₃Pt) lay about as far below."], "structure": {"cell": {"a": 10.236, "c": 3.013}, "sites": [["Ti", "2c", 0, 0.5, 0.5], ["Ti", "8j", 0.0612, 0.2081, 0.5], ["Nb", "4g", 0.1739, 0.6739, 0], ["Co", "4g", 0.371, 0.871, 0], ["Pd", "2a", 0, 0, 0]], "relaxed_in": "r²SCAN", "before_relaxation": {"source": "a calculated one from the Alexandria database", "space_group": "P4/mbm", "cell": {"a": 10.275, "c": 3.03}, "sites": [["Ti", "2c", 0, 0.5, 0.5], ["Ti", "8j", 0.0604, 0.2081, 0.5], ["Nb", "4g", 0.1735, 0.6735, 0], ["Co", "4g", 0.371, 0.871, 0], ["Pd", "2a", 0, 0, 0]]}}, "values": {"formation_energy_eV_per_atom": -0.18, "energy_above_hull_meV_per_atom": 119, "cohesive_energy_eV_per_atom": 5.16, "band_gap_eV": 0.0, "states_at_fermi_level_per_eV_per_atom": 0.77, "unenhanced_sommerfeld_coefficient_mJ_per_K2_per_mol_of_atoms": 1.81, "density_g_per_cm3": 6.83, "volume_Å3_per_atom": 15.79, "magnetic_order": "none", "dimensions_of_bonding": 3, "is_polar": false, "nearest_neighbours_Å": {"Ti–Co": 2.35, "Ti–Pd": 2.68, "Nb–Co": 2.85}, "neighbours": {"Ti1": "4 Co at 2.40 Å, 4 Nb at 2.93 Å and 6 Ti (2 at 3.01 and 4 at 3.05 Å)", "Ti2": "2 Co at 2.35 Å (80° apart), 2 Pd at 2.68 Å, 5 Ti (2 at 3.01, 1 at 3.05 and 2 at 3.14 Å) and 4 Nb (2 at 3.09 and 2 at 3.12 Å)", "Nb": "3 Co (1 at 2.85 and 2 at 3.13 Å), 10 Ti (2 at 2.93, 4 at 3.09 and 4 at 3.12 Å) and 2 Nb at 3.01 Å", "Co": "6 Ti (4 at 2.35 and 2 at 2.40 Å), 3 Nb (1 at 2.85 and 2 at 3.13 Å) and 2 Co at 3.01 Å", "Pd": "8 Ti at 2.68 Å and 2 Pd at 3.01 Å"}, "shortest_distances_of_other_pairs_Å": {"Nb–Pd": 3.78}, "lowest_mixture_of_other_formulas": [{"formula": "TiCo", "space_group": "Pm-3m", "share_of_atoms": 0.4, "formation_energy_eV_per_atom": -0.408, "structure_is_from": "the Materials Project"}, {"formula": "Ti3Pd", "space_group": "Pm-3n", "share_of_atoms": 0.4, "formation_energy_eV_per_atom": -0.342, "structure_is_from": "the Materials Project"}, {"formula": "Nb", "share_of_atoms": 0.2}], "energy_above_that_mixture_meV_per_atom": 119}, "notes_on_the_results": {"notes": ["The formation energy is relative to ω-Ti (lower in r²SCAN than its usual form), bcc Nb, ferromagnetic fcc Co (lower in r²SCAN than its usual form) and fcc Pd (ferromagnetic in r²SCAN, unlike the real metal; the moments lower that metal by about 10 meV per Pd atom).", "No lower state came from starting with parallel or opposed spins."]}, "run_times": {"relaxation_and_ground_state": ["The learned potential PET-OMat, first guess at the structure, which DFT may not use (20 atoms): 12 s on 4 vCPUs (AMD EPYC).", "r²SCAN single point, 2 runs (20 atoms): 24 s (144 k-points, light settings) and 34 s (32 k-points, spin-polarised) on 4 vCPUs (Intel Xeon).", "r²SCAN single point, 14 runs: from 21 s (20 atoms, 144 k-points, spin-polarised, light settings) to 1.9 min (40 atoms, 72 k-points, spin-polarised, light settings) on 16 vCPUs (Intel Xeon), summing to 12 min.", "r²SCAN relaxation, 2 runs (20 atoms): 25 s (126 k-points, 5 steps) and 33 s (288 k-points, 4 steps) on 16 vCPUs (Intel Xeon).", "r²SCAN single point with band energies (20 atoms, 144 k-points, bands at 102 k-points): 32 s on 16 vCPUs (Intel Xeon).", "Together these used 3.7 vCPU-hours."]}}